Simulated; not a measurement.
{"formula": "La2YRh4Sn3", "space_group": "P-4m2", "property": "electric field gradients and quadrupole couplings", "method": {"name": "r²SCAN", "program": "dft", "known_error": "In our tests on 74 crystals, 83 quadrupole couplings of various elements lay typically 10% from the measured ones, and within 25% four times in five, though small ones can be far off."}, "notes": ["The gradients are for atoms at rest. Vzz is the tensor's principal value of largest size. A coupling is the size of eQVzz/h, for the isotope's tabulated quadrupole moment Q (Stone, IAEA, INDC(NDS)-0833, 2021). A site's number counts its element's sites in the structure's order.", "Spin–orbit coupling is left out, which can move the gradients at and beside Sn. In our tests it moved some heavy elements' by next to nothing, and Bi's in Bi₂Se₃ by over half."], "caution": "Some of these results are doubtful; see the notes after them.", "structure": {"cell": {"a": 4.444, "c": 11.369}, "sites": [["La", "2g", 0, 0.5, 0.2656], ["Y", "1a", 0, 0, 0], ["Rh", "1c", 0.5, 0.5, 0.5], ["Rh", "1d", 0, 0, 0.5], ["Rh", "2g", 0, 0.5, 0.8531], ["Sn", "1b", 0.5, 0.5, 0], ["Sn", "2g", 0, 0.5, 0.6235]], "relaxed_in": "r²SCAN", "starting_structure": "a calculated one from the Alexandria database"}, "values": {"sites": {"La": {"Vzz_1e21_V_per_m2": 6.13, "asymmetry": 0.52, "Vzz_axis": "along c", "isotope": "139La", "quadrupole_coupling_size_MHz": 30.5, "highest_NQR_line_MHz": 6.36}, "Y": {"Vzz_1e21_V_per_m2": 8.8, "asymmetry": 0.0}, "Rh1": {"Vzz_1e21_V_per_m2": 0.05, "asymmetry": 0.0}, "Rh2": {"Vzz_1e21_V_per_m2": -0.97, "asymmetry": 0.0}, "Rh3": {"Vzz_1e21_V_per_m2": 15.2, "asymmetry": 0.2}, "Sn1": {"Vzz_1e21_V_per_m2": 4.41, "asymmetry": 0.0}, "Sn2": {"Vzz_1e21_V_per_m2": -6.46, "asymmetry": 0.19}}}, "ground_state": {"method": "r²SCAN", "program": "dft", "energy_above_hull_meV_per_atom": 52, "magnetic_order": "none"}, "notes_on_the_results": {"notes": ["At Y, Rh1, Rh2, Rh3, Sn1 and Sn2, a coarser mesh of k-points may change the gradient by up to a quarter, or by 0.04 × 10²¹ V/m² where it is small."]}, "run_times": {"this_property": ["r²SCAN single point with electric field gradients (10 atoms, 1,690 k-points): 43 s on 16 vCPUs (Intel Xeon).", "r²SCAN single point with electric field gradients (10 atoms, 784 k-points): 71 s on 4 vCPUs (Intel Xeon).", "Together these used 16 vCPU-minutes."]}}